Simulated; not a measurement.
{"formula": "CmAg5", "space_group": "F-43m", "property": "electric field gradients and quadrupole couplings", "method": {"name": "r²SCAN", "program": "dft", "known_error": "In our tests on 74 crystals, none a known magnet or with a U, 83 quadrupole couplings lay typically 10% from the measured ones, but small ones can be far off, and in four salts with nearly degenerate d orbitals Fe's Mössbauer splittings were mostly 1.6 to 3 times too large."}, "notes": ["The gradients are for atoms at rest. Vzz is the tensor's principal value of largest size. A site's number counts its element's sites in the structure's order.", "Spin–orbit coupling is left out, which can move the gradients at and beside Cm. In our tests it moved some heavy elements' by next to nothing, and Bi's in Bi₂Se₃ by over half.", "The gradients are those of the magnetic state, whose order, uneven filling of the orbitals or slight distortion can give a site a gradient or an asymmetry that the structure's symmetry forbids. Where it makes a site's atoms differ, the largest is given.", "The remaining notes are on the crystal's structure and ground state.", "Nearly all the compounds of Cm from which the hull is built are copies of like elements' compounds, so a missing competing phase is likelier than usual.", "r²SCAN can choose the wrong magnetic order in a metal."], "caution": "The crystal's structure or ground state is in some doubt; see the notes after the results.", "structure": {"cell": {"a": 7.806}, "sites": [["Cm", "4a", 0, 0, 0], ["Ag", "4c", 0.25, 0.25, 0.25], ["Ag", "16e", 0.6244, 0.6244, 0.6244]], "relaxed_in": "r²SCAN", "starting_structure": "a guess, made by putting other elements into another crystal's structure, with its cell estimated from like compounds, by learned potentials and a fit to DFT's volumes"}, "values": {"sites": {"Cm": {"Vzz_1e21_V_per_m2": 0.0}, "Ag1": {"Vzz_1e21_V_per_m2": 0.0}, "Ag2": {"Vzz_1e21_V_per_m2": -8.46, "asymmetry": 0.0, "Vzz_axis": "along ⟨111⟩"}}}, "ground_state": {"method": "r²SCAN", "program": "dft", "energy_above_hull_meV_per_atom": 12, "magnetic_order": "ferromagnetic", "kind_of_order_is_decided_in_this_method": false}, "notes_on_the_results": {"notes": ["By Löwdin's projections, Ag2's d orbitals hold 9.81 electrons, and dxy + dx²−y² − (dxz + dyz)/2 − dz² is −0.01, with z along the axis of Vzz. These counts move charge from anions to cations, so they compare only between sites with like neighbours, and to about 0.03 electron. A positive imbalance makes Vzz more positive, but uneven p orbitals, which aren't counted, often outweigh it.", "The remaining notes are on the crystal's structure and ground state.", "The magnetic order is undecided, since the lowest states are too close to rank with confidence."]}, "run_times": {"this_property": ["r²SCAN single point with electric field gradients (6 atoms, 15×15×15 k-mesh, spin-polarised): 51 s on 16 vCPUs (Intel Xeon).", "r²SCAN single point with electric field gradients (6 atoms, 12×12×12 k-mesh, spin-polarised): 40 s on 4 vCPUs (AMD EPYC).", "r²SCAN single point (6 atoms, 1,024 k-points, spin-polarised): 33 s on 4 vCPUs (AMD EPYC).", "Together these used 18 vCPU-minutes."]}}